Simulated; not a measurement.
{"formula": "Ba2GdInSe5", "space_group": "Cmc2_1", "property": "the gap and the moments in a hybrid functional", "method": {"name": "a hybrid functional, starting from the crystal as relaxed in r²SCAN+rVV10", "program": "dft", "settings": {"hybrid": "r2SCAN0"}, "run_in": "r²SCAN0", "as_run": ["The DFT code calculated the crystal as relaxed in r²SCAN+rVV10, with no atom moved and in its magnetic order, in r²SCAN0, which has 25% exact exchange at every range, with the rest of exchange and correlation from r²SCAN."], "in_general": "Bands and any moments are made self-consistent in the hybrid from the ground state's magnetic order, with atoms held and without spin–orbit coupling. The less a crystal screens, the more exact exchange it needs. In our tests against 125 nonmagnetic solids' measured gaps, HSE06 was mostly nearer where PBE0 gave under 5 eV, which averaged 0.5 too wide. PBE0 was nearer above. Beyond 6.5 eV both fell short. The DFT code gives the levels and the moments, and our own scripts find the band edges among them."}, "notes": ["The DFT code calculated the crystal as relaxed in r²SCAN+rVV10, with no atom moved and in its magnetic order, in r²SCAN0, which has 25% exact exchange at every range, with the rest of exchange and correlation from r²SCAN."], "values": {"band_gap_by_r²SCAN0_in_eV": 2.94}, "structure": {"cell": {"a": 4.289, "b": 18.856, "c": 13.31}, "sites": [["Ba", "4a", 0, 0.1169, 0], ["Ba", "4a", 0, 0.1318, 0.3677], ["Gd", "4a", 0, 0.2106, 0.6645], ["In", "4a", 0, 0.4483, 0.2447], ["Se", "4a", 0, 0.049, 0.6316], ["Se", "4a", 0, 0.291, 0.0228], ["Se", "4a", 0, 0.3136, 0.3144], ["Se", "4a", 0, 0.3576, 0.6813], ["Se", "4a", 0, 0.4949, 0.9164]], "relaxed_in": "r²SCAN+rVV10", "starting_structure": "a measured one from the Crystallography Open Database"}, "notes_on_the_results": {"notes": ["Band gap (r²SCAN0): 2.94 eV, direct. That is in the zone of the magnetic cell, which is twice as large as the crystal's primitive cell and folds its bands. r²SCAN+rVV10's own gap is 1.55 eV, and direct.", "Moments in r²SCAN0: Gd 7.02 (6.98 before) μB, with a net moment of 0.00 μB per formula unit."]}, "run_times": {"this_calculation": ["r²SCAN0 single point with band energies (36 atoms, 4 k-points, bands at 4 k-points, spin-polarised): 4.0 min on 32 vCPUs (AMD EPYC)."]}}